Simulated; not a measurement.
{"formula": "HfRu", "space_group": "Pm-3m", "property": "relaxed structure and ground state", "method": {"name": "HSEsol", "program": "dft", "in_general": "The crystal is relaxed with density functional theory in a plane-wave PAW code, using HSEsol, a hybrid of PBEsol with a quarter of exact exchange at short range, with spin. DFT starts from a learned potential's guess (PET-MAD or PET-OMat) where that lies near the starting structure, and from the starting structure too where the guess goes far. A few collinear magnetic orders are tried wherever a moment survives, and the relaxation keeps the starting symmetry unless such an order lowers it. All this is at 0 K, for perfectly ordered crystals, without zero-point energy, spin–orbit coupling, a Hubbard U or long-range dispersion forces. Here r²SCAN relaxes each crystal first and searches its magnetic orders. HSEsol then relaxes it again on a coarser k-mesh, and its energy is corrected to the usual mesh by the change that r²SCAN shows between the two. In HSE06, where we tested it, that leaves an error of about 2 meV per atom in an insulator, and up to 20 in a metal. Where both functionals give a crystal no moments and a gap of over 0.15 eV, and r²SCAN shows that the coarser mesh displaces its structure, that is corrected in the same way.", "caveats": ["HSEsol keeps HSE06's screening length, which HSE06's authors chose partly by its agreement with 13 solids' measured band gaps."]}, "notes": ["HSEsol began from r²SCAN's result, and ran on a coarser k-mesh. Its energy is corrected to the usual mesh by the change that r²SCAN shows between the two, which in a metal leaves it uncertain by 5 to 20 meV per atom."], "values": {"volume_Å3_per_atom": 16.46, "density_g_per_cm3": 14.1, "formation_energy_eV_per_atom": -1.008, "band_gap_eV": 0.0, "magnetic_order": "none"}, "structure": {"cell": {"a": 3.205}, "sites": [["Hf", "1a", 0, 0, 0], ["Ru", "1b", 0.5, 0.5, 0.5]], "relaxed_in": "HSEsol", "starting_structure": "a measured one from the Crystallography Open Database", "before_relaxation": {"space_group": "Pm-3m", "cell": {"a": 3.233}, "sites": [["Hf", "1a", 0, 0, 0], ["Ru", "1b", 0.5, 0.5, 0.5]]}}, "measured": ["Measured at an unlisted temperature: a = 3.233 Å (Moscow university chemistry bulletin 27, 96, 1972; COD 1538250). The relaxed volume is 2.6% smaller."], "notes_on_the_results": {"notes": ["Relaxed HfRu: space group Pm-3m, 2 atoms in the primitive cell, 16.46 Å³ per atom, 14.10 g/cm³", "Neighbours: Hf has 8 Ru at 2.78 Å and 6 Hf at 3.21 Å. Ru has 8 Hf at 2.78 Å and 6 Ru at 3.21 Å.", "Formation energy: −1.008 eV per atom, from hcp Hf (space group P6_3/mmc) and hcp Ru (space group P6_3/mmc).", "Magnetism: no moments. No lower state with moments came from a search in r²SCAN, or from a start with high spins in HSEsol.", "r²SCAN had relaxed the crystal to 16.86 Å³ per atom.", "Band gap (HSEsol): none, so it is a metal."]}, "run_times": {"this_calculation": ["r²SCAN single point, 6 runs (2 atoms): from 4 s (1,458 k-points, light settings) to 6 s (6,912 k-points) on 4 vCPUs, summing to 29 s.", "r²SCAN relaxation, 2 runs (2 atoms): 7 s (2,916 k-points, 5 steps) and 8 s (6,912 k-points, 4 steps) on 4 vCPUs (AMD EPYC).", "HSEsol single point, 3 runs (2 atoms, 1,372 k-points): from 32 s to 1.9 min (spin-polarised) on 16 vCPUs, summing to 3.8 min.", "HSEsol relaxation (2 atoms, 1,372 k-points, 5 steps): 3.9 min on 16 vCPUs (Intel Xeon).", "Together these used 2.1 vCPU-hours."]}}